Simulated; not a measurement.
{"series": "A molecule breaks one of a surface atom's bonds (the etchant: HF; the surface: Ge(100)-(2×1), with one H on each dimer atom; the site: 1; the bond: to *GeH (a dimer bond); the atom's end groups: H; the atom's bonds to the solid: 3)", "what_changes": "the proton's relay", "about": "These values are gathered from the members' own records, and the series may have further members that aren't given here. A pair of members is compared in the methods that have both. The methods disagree on it if two put it in opposite orders, each by more than any stated margin, and it's otherwise too close to tell if one is within that margin. Signs are counted likewise. A percentage is null where the mean size is within the margin. Agreement between methods doesn't show that they're right.", "quantities": [{"quantity": "the barrier from the lowest earlier minimum on the surface to the saddle, in eV", "methods_and_checks": ["Plane-wave PAW DFT on slabs in VASP 6.6.1, with no zero-point terms. A learned potential proposed the structures, r²SCAN+rVV10 converged them, and any other method is a single point on those. Where 17 saddles from the same search were set against experiments, mostly for small molecules on silicon and metals, r²SCAN+rVV10's energy from the gas was off by 0.38 eV on average (70% of their mean size), and too low in 16. Against seven measured activation energies of eliminations from silanes, halodisilanes and germanes in the gas, r²SCAN+rVV10 with zero-point terms was off by 0.18 eV on average (8%), and missed our mark on the changes between like reactions (0.28 eV off, or about 100% of their mean size). On those molecules ωB97M-V (7%) and CCSD(T) (5%) met our marks. The highest step of one atom's removal didn't predict the measured activation energies of eight whole etches of Si and SiO₂, and missed our mark. Three of those, all by halogens or their atoms, had a stage for which no path to a stable product was found, and the other five were off by 0.8 eV on average (about 80%). These checks, and any counts of repeated searches, are from calculations in our DFT code, another code. The quickest 26 of 28 steps that were searched afresh in both codes had the same sort of outcome, though in one a search found only a part of the path. Their r²SCAN+rVV10 barriers and other energies differed by a mean 0.018 eV (under 2%), and by at most 0.05 eV but for two reaction energies (0.13 and 0.28 eV), whose searches probably found different products. The other 2 weren't compared. RPBE has no dispersion term, so can put a state that dispersion binds, as it does a large adsorbed molecule, far too high. The methods' agreement is therefore also counted without it. A value “on a cluster” is a hybrid's on the slab, corrected to the named method on a cluster that is cut from it, and so isn't independent of that hybrid's."], "members": [{"member": "H₂O", "r²SCAN+rVV10": 1.55, "HSE06-D3(BJ)": 1.58, "rev-vdW-DF2": 1.37, "RPBE": 1.35, "ωB97M-V on a cluster": 1.64}, {"member": "none", "r²SCAN+rVV10": 1.44, "HSE06-D3(BJ)": 1.5, "rev-vdW-DF2": 1.28, "RPBE": 1.31, "ωB97M-V on a cluster": 1.59}], "agreement": {"margin": 0.03, "all methods but RPBE and ωB97M-V on a cluster": {"on_each_member's_sign": {"agree": 2, "disagree": 0}, "on_each_pair's_order": {"agree": 1, "disagree": 0}}, "all methods": {"on_each_member's_sign": {"agree": 2, "disagree": 0}, "on_each_pair's_order": {"agree": 1, "disagree": 0}}, "HSE06-D3(BJ) against r²SCAN+rVV10": {"on_each_member's_sign": {"agree": 2, "disagree": 0}, "on_each_pair's_order": {"agree": 1, "disagree": 0}, "mean_difference": 0.045, "mean_absolute_difference_as_percent_of_the_mean_size": 3.0, "mean_absolute_difference_in_changes_between_members_as_percent_of_their_mean_size": 27.3}, "rev-vdW-DF2 against r²SCAN+rVV10": {"on_each_member's_sign": {"agree": 2, "disagree": 0}, "on_each_pair's_order": {"agree": 1, "disagree": 0}, "mean_difference": -0.17, "mean_absolute_difference_as_percent_of_the_mean_size": 11.4, "mean_absolute_difference_in_changes_between_members_as_percent_of_their_mean_size": 18.2}, "RPBE against r²SCAN+rVV10": {"on_each_member's_sign": {"agree": 2, "disagree": 0}, "on_each_pair's_order": {"agree": 1, "disagree": 0}, "mean_difference": -0.165, "mean_absolute_difference_as_percent_of_the_mean_size": 11.0, "mean_absolute_difference_in_changes_between_members_as_percent_of_their_mean_size": 63.6}, "ωB97M-V on a cluster against r²SCAN+rVV10": {"on_each_member's_sign": {"agree": 2, "disagree": 0}, "on_each_pair's_order": {"agree": 1, "disagree": 0}, "mean_difference": 0.12, "mean_absolute_difference_as_percent_of_the_mean_size": 8.0, "mean_absolute_difference_in_changes_between_members_as_percent_of_their_mean_size": 54.5}}}, {"quantity": "the largest rise on the whole way from the reactants to the products, any desorption included, in eV", "methods_and_checks": ["Plane-wave PAW DFT on slabs in VASP 6.6.1, with no zero-point terms. A learned potential proposed the structures, r²SCAN+rVV10 converged them, and any other method is a single point on those. Where 17 saddles from the same search were set against experiments, mostly for small molecules on silicon and metals, r²SCAN+rVV10's energy from the gas was off by 0.38 eV on average (70% of their mean size), and too low in 16. Against seven measured activation energies of eliminations from silanes, halodisilanes and germanes in the gas, r²SCAN+rVV10 with zero-point terms was off by 0.18 eV on average (8%), and missed our mark on the changes between like reactions (0.28 eV off, or about 100% of their mean size). On those molecules ωB97M-V (7%) and CCSD(T) (5%) met our marks. The highest step of one atom's removal didn't predict the measured activation energies of eight whole etches of Si and SiO₂, and missed our mark. Three of those, all by halogens or their atoms, had a stage for which no path to a stable product was found, and the other five were off by 0.8 eV on average (about 80%). These checks, and any counts of repeated searches, are from calculations in our DFT code, another code. The quickest 26 of 28 steps that were searched afresh in both codes had the same sort of outcome, though in one a search found only a part of the path. Their r²SCAN+rVV10 barriers and other energies differed by a mean 0.018 eV (under 2%), and by at most 0.05 eV but for two reaction energies (0.13 and 0.28 eV), whose searches probably found different products. The other 2 weren't compared. RPBE has no dispersion term, so can put a state that dispersion binds, as it does a large adsorbed molecule, far too high. The methods' agreement is therefore also counted without it. A value “on a cluster” is a hybrid's on the slab, corrected to the named method on a cluster that is cut from it, and so isn't independent of that hybrid's."], "members": [{"member": "H₂O", "r²SCAN+rVV10": 1.55, "HSE06-D3(BJ)": 1.58, "rev-vdW-DF2": 1.37, "RPBE": 1.35, "ωB97M-V on a cluster": 1.64}, {"member": "none", "r²SCAN+rVV10": 1.44, "HSE06-D3(BJ)": 1.5, "rev-vdW-DF2": 1.28, "RPBE": 1.31, "ωB97M-V on a cluster": 1.59}], "agreement": {"margin": 0.03, "all methods but RPBE and ωB97M-V on a cluster": {"on_each_member's_sign": {"agree": 2, "disagree": 0}, "on_each_pair's_order": {"agree": 1, "disagree": 0}}, "all methods": {"on_each_member's_sign": {"agree": 2, "disagree": 0}, "on_each_pair's_order": {"agree": 1, "disagree": 0}}, "HSE06-D3(BJ) against r²SCAN+rVV10": {"on_each_member's_sign": {"agree": 2, "disagree": 0}, "on_each_pair's_order": {"agree": 1, "disagree": 0}, "mean_difference": 0.045, "mean_absolute_difference_as_percent_of_the_mean_size": 3.0, "mean_absolute_difference_in_changes_between_members_as_percent_of_their_mean_size": 27.3}, "rev-vdW-DF2 against r²SCAN+rVV10": {"on_each_member's_sign": {"agree": 2, "disagree": 0}, "on_each_pair's_order": {"agree": 1, "disagree": 0}, "mean_difference": -0.17, "mean_absolute_difference_as_percent_of_the_mean_size": 11.4, "mean_absolute_difference_in_changes_between_members_as_percent_of_their_mean_size": 18.2}, "RPBE against r²SCAN+rVV10": {"on_each_member's_sign": {"agree": 2, "disagree": 0}, "on_each_pair's_order": {"agree": 1, "disagree": 0}, "mean_difference": -0.165, "mean_absolute_difference_as_percent_of_the_mean_size": 11.0, "mean_absolute_difference_in_changes_between_members_as_percent_of_their_mean_size": 63.6}, "ωB97M-V on a cluster against r²SCAN+rVV10": {"on_each_member's_sign": {"agree": 2, "disagree": 0}, "on_each_pair's_order": {"agree": 1, "disagree": 0}, "mean_difference": 0.12, "mean_absolute_difference_as_percent_of_the_mean_size": 8.0, "mean_absolute_difference_in_changes_between_members_as_percent_of_their_mean_size": 54.5}}}, {"quantity": "the saddle's energy from the gas, in eV", "methods_and_checks": ["Plane-wave PAW DFT on slabs in VASP 6.6.1, with no zero-point terms. A learned potential proposed the structures, r²SCAN+rVV10 converged them, and any other method is a single point on those. Where 17 saddles from the same search were set against experiments, mostly for small molecules on silicon and metals, r²SCAN+rVV10's energy from the gas was off by 0.38 eV on average (70% of their mean size), and too low in 16. Against seven measured activation energies of eliminations from silanes, halodisilanes and germanes in the gas, r²SCAN+rVV10 with zero-point terms was off by 0.18 eV on average (8%), and missed our mark on the changes between like reactions (0.28 eV off, or about 100% of their mean size). On those molecules ωB97M-V (7%) and CCSD(T) (5%) met our marks. The highest step of one atom's removal didn't predict the measured activation energies of eight whole etches of Si and SiO₂, and missed our mark. Three of those, all by halogens or their atoms, had a stage for which no path to a stable product was found, and the other five were off by 0.8 eV on average (about 80%). These checks, and any counts of repeated searches, are from calculations in our DFT code, another code. The quickest 26 of 28 steps that were searched afresh in both codes had the same sort of outcome, though in one a search found only a part of the path. Their r²SCAN+rVV10 barriers and other energies differed by a mean 0.018 eV (under 2%), and by at most 0.05 eV but for two reaction energies (0.13 and 0.28 eV), whose searches probably found different products. The other 2 weren't compared. RPBE has no dispersion term, so can put a state that dispersion binds, as it does a large adsorbed molecule, far too high. The methods' agreement is therefore also counted without it. A value “on a cluster” is a hybrid's on the slab, corrected to the named method on a cluster that is cut from it, and so isn't independent of that hybrid's."], "members": [{"member": "H₂O", "r²SCAN+rVV10": 0.7, "HSE06-D3(BJ)": 0.86, "rev-vdW-DF2": 0.63, "RPBE": 1.34, "ωB97M-V on a cluster": 0.91}, {"member": "none", "r²SCAN+rVV10": 1.2, "HSE06-D3(BJ)": 1.3, "rev-vdW-DF2": 1.07, "RPBE": 1.33, "ωB97M-V on a cluster": 1.38}], "agreement": {"margin": 0.03, "all methods but RPBE and ωB97M-V on a cluster": {"on_each_member's_sign": {"agree": 2, "disagree": 0}, "on_each_pair's_order": {"agree": 1, "disagree": 0}}, "all methods": {"on_each_member's_sign": {"agree": 2, "disagree": 0}, "on_each_pair's_order": {"agree": 0, "disagree": 0, "too_close_to_tell": 1}}, "HSE06-D3(BJ) against r²SCAN+rVV10": {"on_each_member's_sign": {"agree": 2, "disagree": 0}, "on_each_pair's_order": {"agree": 1, "disagree": 0}, "mean_difference": 0.13, "mean_absolute_difference_as_percent_of_the_mean_size": 13.7, "mean_absolute_difference_in_changes_between_members_as_percent_of_their_mean_size": 12.0}, "rev-vdW-DF2 against r²SCAN+rVV10": {"on_each_member's_sign": {"agree": 2, "disagree": 0}, "on_each_pair's_order": {"agree": 1, "disagree": 0}, "mean_difference": -0.1, "mean_absolute_difference_as_percent_of_the_mean_size": 10.5, "mean_absolute_difference_in_changes_between_members_as_percent_of_their_mean_size": 12.0}, "RPBE against r²SCAN+rVV10": {"on_each_member's_sign": {"agree": 2, "disagree": 0}, "on_each_pair's_order": {"agree": 0, "disagree": 0, "too_close_to_tell": 1}, "mean_difference": 0.385, "mean_absolute_difference_as_percent_of_the_mean_size": 40.5, "mean_absolute_difference_in_changes_between_members_as_percent_of_their_mean_size": 102.0}, "ωB97M-V on a cluster against r²SCAN+rVV10": {"on_each_member's_sign": {"agree": 2, "disagree": 0}, "on_each_pair's_order": {"agree": 1, "disagree": 0}, "mean_difference": 0.195, "mean_absolute_difference_as_percent_of_the_mean_size": 20.5, "mean_absolute_difference_in_changes_between_members_as_percent_of_their_mean_size": 6.0}}}, {"quantity": "the adsorption energy, in eV", "methods_and_checks": ["Plane-wave PAW DFT on slabs in VASP 6.6.1, with no zero-point terms. A learned potential proposed the structures, r²SCAN+rVV10 converged them, and any other method is a single point on those. Where 17 saddles from the same search were set against experiments, mostly for small molecules on silicon and metals, r²SCAN+rVV10's energy from the gas was off by 0.38 eV on average (70% of their mean size), and too low in 16. Against seven measured activation energies of eliminations from silanes, halodisilanes and germanes in the gas, r²SCAN+rVV10 with zero-point terms was off by 0.18 eV on average (8%), and missed our mark on the changes between like reactions (0.28 eV off, or about 100% of their mean size). On those molecules ωB97M-V (7%) and CCSD(T) (5%) met our marks. The highest step of one atom's removal didn't predict the measured activation energies of eight whole etches of Si and SiO₂, and missed our mark. Three of those, all by halogens or their atoms, had a stage for which no path to a stable product was found, and the other five were off by 0.8 eV on average (about 80%). These checks, and any counts of repeated searches, are from calculations in our DFT code, another code. The quickest 26 of 28 steps that were searched afresh in both codes had the same sort of outcome, though in one a search found only a part of the path. Their r²SCAN+rVV10 barriers and other energies differed by a mean 0.018 eV (under 2%), and by at most 0.05 eV but for two reaction energies (0.13 and 0.28 eV), whose searches probably found different products. The other 2 weren't compared. RPBE has no dispersion term, so can put a state that dispersion binds, as it does a large adsorbed molecule, far too high. The methods' agreement is therefore also counted without it. A value “on a cluster” is a hybrid's on the slab, corrected to the named method on a cluster that is cut from it, and so isn't independent of that hybrid's."], "members": [{"member": "H₂O", "r²SCAN+rVV10": -0.85, "HSE06-D3(BJ)": -0.73, "rev-vdW-DF2": -0.74, "RPBE": -0.01, "ωB97M-V on a cluster": -0.73}, {"member": "none", "r²SCAN+rVV10": -0.24, "HSE06-D3(BJ)": -0.2, "rev-vdW-DF2": -0.21, "RPBE": 0.02, "ωB97M-V on a cluster": -0.21}], "agreement": {"margin": 0.03, "all methods but RPBE and ωB97M-V on a cluster": {"on_each_member's_sign": {"agree": 2, "disagree": 0}, "on_each_pair's_order": {"agree": 1, "disagree": 0}}, "all methods": {"on_each_member's_sign": {"agree": 0, "disagree": 0, "too_close_to_tell": 2}, "on_each_pair's_order": {"agree": 0, "disagree": 0, "too_close_to_tell": 1}}, "HSE06-D3(BJ) against r²SCAN+rVV10": {"on_each_member's_sign": {"agree": 2, "disagree": 0}, "on_each_pair's_order": {"agree": 1, "disagree": 0}, "mean_difference": 0.08, "mean_absolute_difference_as_percent_of_the_mean_size": 14.7, "mean_absolute_difference_in_changes_between_members_as_percent_of_their_mean_size": 13.1}, "rev-vdW-DF2 against r²SCAN+rVV10": {"on_each_member's_sign": {"agree": 2, "disagree": 0}, "on_each_pair's_order": {"agree": 1, "disagree": 0}, "mean_difference": 0.07, "mean_absolute_difference_as_percent_of_the_mean_size": 12.8, "mean_absolute_difference_in_changes_between_members_as_percent_of_their_mean_size": 13.1}, "RPBE against r²SCAN+rVV10": {"on_each_member's_sign": {"agree": 0, "disagree": 0, "too_close_to_tell": 2}, "on_each_pair's_order": {"agree": 0, "disagree": 0, "too_close_to_tell": 1}, "mean_difference": 0.55, "mean_absolute_difference_as_percent_of_the_mean_size": 100.9, "mean_absolute_difference_in_changes_between_members_as_percent_of_their_mean_size": 95.1}, "ωB97M-V on a cluster against r²SCAN+rVV10": {"on_each_member's_sign": {"agree": 2, "disagree": 0}, "on_each_pair's_order": {"agree": 1, "disagree": 0}, "mean_difference": 0.075, "mean_absolute_difference_as_percent_of_the_mean_size": 13.8, "mean_absolute_difference_in_changes_between_members_as_percent_of_their_mean_size": 14.8}}}, {"quantity": "the reaction energy, in eV", "methods_and_checks": ["Plane-wave PAW DFT on slabs in VASP 6.6.1, with no zero-point terms. A learned potential proposed the structures, r²SCAN+rVV10 converged them, and any other method is a single point on those. Where 17 saddles from the same search were set against experiments, mostly for small molecules on silicon and metals, r²SCAN+rVV10's energy from the gas was off by 0.38 eV on average (70% of their mean size), and too low in 16. Against seven measured activation energies of eliminations from silanes, halodisilanes and germanes in the gas, r²SCAN+rVV10 with zero-point terms was off by 0.18 eV on average (8%), and missed our mark on the changes between like reactions (0.28 eV off, or about 100% of their mean size). On those molecules ωB97M-V (7%) and CCSD(T) (5%) met our marks. The highest step of one atom's removal didn't predict the measured activation energies of eight whole etches of Si and SiO₂, and missed our mark. Three of those, all by halogens or their atoms, had a stage for which no path to a stable product was found, and the other five were off by 0.8 eV on average (about 80%). These checks, and any counts of repeated searches, are from calculations in our DFT code, another code. The quickest 26 of 28 steps that were searched afresh in both codes had the same sort of outcome, though in one a search found only a part of the path. Their r²SCAN+rVV10 barriers and other energies differed by a mean 0.018 eV (under 2%), and by at most 0.05 eV but for two reaction energies (0.13 and 0.28 eV), whose searches probably found different products. The other 2 weren't compared. RPBE has no dispersion term, so can put a state that dispersion binds, as it does a large adsorbed molecule, far too high. The methods' agreement is therefore also counted without it. A value “on a cluster” is a hybrid's on the slab, corrected to the named method on a cluster that is cut from it, and so isn't independent of that hybrid's. A relay comes back unchanged, so it can't change this energy. Any differences here only show which forms of the surface and the product each case's search found."], "members": [{"member": "H₂O", "note": "It's to the lowest product found. The path's own is -0.34 eV in r²SCAN+rVV10. ", "r²SCAN+rVV10": -0.45, "HSE06-D3(BJ)": -0.3, "rev-vdW-DF2": -0.36, "RPBE": 0.0}, {"member": "none", "note": "It's to the lowest product found. The path's own is -0.34 eV in r²SCAN+rVV10. ", "r²SCAN+rVV10": -0.45, "HSE06-D3(BJ)": -0.3, "rev-vdW-DF2": -0.35, "RPBE": 0.0}], "agreement": {"margin": 0.03, "all methods but RPBE": {"on_each_member's_sign": {"agree": 2, "disagree": 0}, "on_each_pair's_order": {"agree": 0, "disagree": 0, "too_close_to_tell": 1}}, "all methods": {"on_each_member's_sign": {"agree": 0, "disagree": 0, "too_close_to_tell": 2}, "on_each_pair's_order": {"agree": 0, "disagree": 0, "too_close_to_tell": 1}}, "HSE06-D3(BJ) against r²SCAN+rVV10": {"on_each_member's_sign": {"agree": 2, "disagree": 0}, "on_each_pair's_order": {"agree": 0, "disagree": 0, "too_close_to_tell": 1}, "mean_difference": 0.15, "mean_absolute_difference_as_percent_of_the_mean_size": 33.3, "mean_absolute_difference_in_changes_between_members_as_percent_of_their_mean_size": null}, "rev-vdW-DF2 against r²SCAN+rVV10": {"on_each_member's_sign": {"agree": 2, "disagree": 0}, "on_each_pair's_order": {"agree": 0, "disagree": 0, "too_close_to_tell": 1}, "mean_difference": 0.095, "mean_absolute_difference_as_percent_of_the_mean_size": 21.1, "mean_absolute_difference_in_changes_between_members_as_percent_of_their_mean_size": null}, "RPBE against r²SCAN+rVV10": {"on_each_member's_sign": {"agree": 0, "disagree": 0, "too_close_to_tell": 2}, "on_each_pair's_order": {"agree": 0, "disagree": 0, "too_close_to_tell": 1}, "mean_difference": 0.45, "mean_absolute_difference_as_percent_of_the_mean_size": 100.0, "mean_absolute_difference_in_changes_between_members_as_percent_of_their_mean_size": null}}}]}